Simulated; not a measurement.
{"material": "amorphous Al₃₉Si₃₁Hf₂₁Zr₉ oxynitride with 44% N", "nominal_atomic_percent": {"Al": 15.73, "Hf": 8.47, "N": 26.25, "O": 33.41, "Si": 12.5, "Zr": 3.63}, "how_its_cells_were_made": "The learned potential PET-MAD-S 1.6 cooled 6 melts of about 99 atoms (starting temperature 3900 to 4400 K) at 85 to 97 K/ps, with its pressure corrected to DFT's, to 45% of their starting temperature, and then to 300 K in a few ps. VASP, in r²SCAN+rVV10 without spin, then relaxed each glass's atoms and volume at 0 K. Springs kept the hot anions from pairing. So fast a quench leaves more disorder than a real glass has, and the composition may really crystallise or unmix.", "cell": "Number 5 of 6. One cell's values scatter about the glass's.", "atoms_in_the_cell": {"Al": 15, "Hf": 8, "N": 25, "O": 33, "Si": 12, "Zr": 4}, "structure": {"method": "A learned potential's quench, last relaxed in r²SCAN+rVV10 by our DFT code.", "cubic_cell_side_angstrom": 10.623, "positions_angstrom": {"Al": [[2.08, 9.36, 1.62], [7.94, 5.22, 2.81], [6.62, 1.75, 4.55], [5.64, 7.47, 2.9], [4.47, 5.73, 1.21], [0.74, 3.44, 1.21], [3.21, 3.88, 3.01], [0.04, 0.7, 0.71], [1.33, 4.22, 6.34], [8.6, 2.14, 2.47], [1.39, 6.87, 0.33], [6.91, 6.79, 5.23], [9.33, 6.07, 5.74], [2.36, 2.27, 8.76], [3.63, 6.45, 6.16]], "Hf": [[5.18, 10.47, 7.27], [1.51, 1.44, 3.52], [9.67, 2.88, 8.75], [4.33, 3.02, 6.1], [5.76, 3.22, 9.39], [2.82, 8.43, 8.73], [4.65, 10.61, 3.67], [9.55, 1.5, 5.81]], "N": [[1.14, 3.73, 8.23], [1.01, 0.14, 2.09], [6.65, 9.02, 7.6], [7.67, 5.6, 6.49], [6.84, 6.38, 3.55], [8.15, 5.61, 1.01], [8.57, 2.94, 6.98], [10.24, 2.93, 2.58], [10.07, 7.35, 0.06], [7.36, 7.53, 9.66], [9.55, 4.95, 9.25], [0.17, 5.65, 6.64], [9.31, 8.92, 8.24], [5.4, 0.86, 5.57], [6.83, 10.34, 10.35], [1.42, 6.5, 9.02], [5.81, 4.08, 7.51], [3.98, 6.82, 8.03], [9.37, 5.22, 4.05], [5.74, 5.3, 9.97], [0.56, 3.05, 5.09], [4.7, 9.2, 9.43], [3.14, 4.67, 6.44], [4.77, 4.22, 2.17], [5.83, 1.47, 2.94]], "O": [[2.79, 0.11, 4.45], [6.41, 3.38, 5.2], [1.64, 7.7, 2.36], [5.33, 1.34, 8.58], [2.22, 8.49, 0.06], [8.54, 10.49, 6.26], [0.43, 0.39, 5.02], [9.06, 0.79, 9.06], [0.14, 10.1, 10.13], [3.75, 10.15, 1.76], [0.22, 1.06, 7.62], [3.67, 3.32, 9.34], [0.3, 2.32, 10.52], [2.66, 7.28, 4.94], [8.36, 1.63, 4.16], [7.37, 3.43, 2.29], [2.78, 0.81, 9.68], [3.99, 6.79, 2.72], [5.75, 7.09, 1.13], [2.05, 5.2, 3.37], [2.91, 1.76, 7.06], [8.41, 7.86, 5.76], [5.35, 6.8, 5.97], [0.4, 5.17, 0.9], [5.63, 8.96, 3.73], [2.97, 5.83, 0.33], [8.83, 1.01, 1.09], [1.16, 9.47, 7.87], [3.4, 2.73, 4.33], [5.44, 2.19, 0.55], [3.47, 9.49, 6.95], [2.18, 2.85, 2.01], [7.71, 2.56, 9.9]], "Si": [[9.05, 8.0, 9.6], [10.41, 10.27, 8.58], [7.95, 0.94, 10.27], [2.5, 6.77, 3.41], [7.25, 3.96, 6.54], [9.6, 5.69, 0.18], [5.77, 2.88, 2.03], [0.31, 5.41, 8.3], [8.21, 9.06, 6.89], [6.85, 6.3, 0.19], [6.4, 9.05, 9.35], [10.39, 3.95, 3.92]], "Zr": [[3.05, 5.22, 8.91], [1.91, 0.08, 6.38], [6.05, 6.23, 7.95], [4.5, 0.33, 10.57]]}}, "density": {"method": "The volume that VASP's r²SCAN+rVV10 gave after the learned potential's quench.", "known_error": "It was 4% from the measured density (root mean square) in 45 oxide glasses and dense films.", "g_per_cm3": 4.73}, "thermal_conductivity": {"method": "Calculated by the harmonic theory of Allen and Feldman, in r²SCAN+rVV10 without spin, by our plane-wave PAW DFT code. That relaxed the cell's atoms again at its volume, to 0.003 eV/Å, and found its force constants by perturbation theory, at 500 eV and Γ. They were interpolated to 4×4×4 wavevectors, with the long-ranged forces of the Born charges. A mode's diffusivity sums its couplings to the others by the heat flux, and we gave that sum's delta function a Gaussian's standard deviation of 1.5 meV, which is four spacings of the lower half of the modes. The modes have Bose–Einstein statistics, and the structure is frozen at every temperature. Anharmonicity, the long free paths of sound waves, any electrons' heat and a film's interfaces are left out.", "known_error": "It usually reads low, and it failed its check on films. For about 55 bulk oxide glasses at room temperature, it gave a median 0.8 of the measured value, and 0.65 to 1.1 for eight in ten. About a quarter of those were measured as diffusivities, which we multiplied by our own heat capacities. For 19 oxide and nitride films the median was 0.8 too, but that range was 0.5 to 1.6, and it predicted the changes between one laboratory's films no better than assuming none. In–Zn and In–Ga–Zn oxides read 0.45 to 0.75, and no oxide of Hf or Zr could be checked. Other temperatures are nearly unchecked, and the cold values can be much lower still, as Si₃N₄'s was at 100 K.", "at_300_k_w_per_m_k": 0.882, "along_x_y_and_z_at_300_k_w_per_m_k": [0.922, 0.829, 0.893], "by_temperature_w_per_m_k": {"100 K": 0.365, "150 K": 0.553, "200 K": 0.696, "250 K": 0.803, "300 K": 0.882, "400 K": 0.985, "500 K": 1.05, "600 K": 1.08}}, "dielectric_response": {"method": "Perturbation theory in r²SCAN+rVV10 by our DFT code, on a shifted 2×2×2 mesh, with the ions' part from the harmonic modes at Γ. One soft mode can dominate that part in a cell.", "known_error": "These weren't themselves checked against measurements. In 356 oxide cells both constants were a median 2% above those of a method in VASP, whose static constant erred by about 25% against measured oxides. That one was 1.6 to 1.8 times too high for five of nine films with much La or Zr, and only 0.4 to 0.6 of the four highest measured constants, those of Nb₂O₅, SrTa₂O₆, LaLuO₃ and a bismuth borate.", "electronic_dielectric_constant": 3.94, "static_dielectric_constant": 12.1, "mean_born_charges_e": {"Al": 2.83, "Hf": 4.62, "N": -2.52, "O": -2.19, "Si": 3.17, "Zr": 4.45}}, "run_times": ["r²SCAN+rVV10 relaxation, perturbation theory with a field and Allen–Feldman sums in our DFT code (97 atoms): 424 s on 16 vCPUs (AMD EPYC)."]}